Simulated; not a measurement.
{"formula": "Zr6CoRh", "space_group": "I4/mmm", "property": "Bader charges", "method": {"name": "r²SCAN, with Bader's analysis of the density", "program": "our DFT code", "known_error": "In our tests on over 100 crystals, our DFT code's and VASP's mean charges of an element differed by 0.01 e in the median, and by about 0.3 e at most, in perchlorates, where our DFT code's match a calculation with all the electrons."}, "notes": ["Sites are numbered by element in the order of the structure's list, and are given only where an element's atoms differ by 0.05 e or more.", "A Bader charge is not an oxidation state: in a salt it's usually smaller, and in an alloy it also counts how the atoms share the space.", "Our own script averages the atoms' charges, and gives any maximum of the density on a bond between two like atoms of a non-metal or metalloid to those atoms.", "Electrons between the atoms, as in an electride, count as an atom's unless the density has a maximum there.", "The remaining notes are on the crystal's structure and ground state.", "r²SCAN puts the magnetic metals Cr, Fe and Co too low in energy beside many of their compounds, so one that has been made can seem unstable, most of all where that element is among its competing phases.", "r²SCAN can give a metal moments that are too large, or that the real one lacks, and can choose the wrong order."], "caution": "The crystal's structure or ground state is in some doubt; see the notes after the results.", "values": {"mean_charges_e": {"Zr": 0.52, "Co": -1.17, "Rh": -1.96}, "charges_of_unlike_sites_e": {"Zr1": 0.0, "Zr2": 0.78}, "mean_basin_volumes_Å3": {"Zr": 19.5, "Co": 19.0, "Rh": 24.2}}, "structure": {"cell": {"a": 4.622, "c": 15.019}, "sites": [["Zr", "4e", 0, 0, 0.2488], ["Zr", "8g", 0, 0.5, 0.1079], ["Co", "2a", 0, 0, 0], ["Rh", "2b", 0, 0, 0.5]], "relaxed_in": "r²SCAN", "starting_structure": "a calculated one from the Alexandria database"}, "ground_state": {"method": "r²SCAN", "program": "our DFT code", "energy_above_hull_meV_per_atom": 29, "magnetic_order": "ferromagnetic", "kind_of_order_is_decided_in_this_method": false}, "notes_on_the_results": {"notes": ["The remaining notes are on the crystal's structure and ground state.", "The magnetic order is undecided, since the lowest states are too close to rank with confidence."]}, "run_times": {"this_property": ["Our DFT code, r²SCAN single point with Bader charges (8 atoms, 576 k-points, spin-polarised): 85 s on 4 vCPUs (AMD EPYC)."]}}